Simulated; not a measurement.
{"film": "amorphous In–Ga–Zn oxide (In:Ga:Zn = 2:3:1)", "defect": "an oxygen vacancy", "method": "Plane-wave PAW DFT in VASP 6.6.1, with the potentials In_d, Ga_d_GW, Zn, O and H, at 450 eV, in a periodic amorphous cell of about 72 metal atoms, made self-consistent at the one k-point (¼, ¼, ¼). Each run begins with a rough one in PBEsol, which in a charged cell gives a BRMIX warning, as it starts from neutral atoms. Every run is a single point at a structure that r²SCAN relaxed in our DFT code, in a cell that a learned potential had quenched. A defect's structure is a minimum from a search about one site. It needn't be the lowest there, nor its charge the stable one. The cell has one defect for about 100 O, and a uniform background cancels any charge. Its O are matched to the perfect film's by the least movement, which also names any vacant site, and a distance from the defect is from the nearest of that site and its H. r²SCAN and LAK are meta-GGAs, and HSE06 is a screened hybrid. A shift is a core electron's binding energy, as XPS sees it, less its element's mean in the perfect cell. An initial-state shift has no hole, and is that of the depth of r²SCAN's 1s level, for the metals too. A shift with the hole comes from the cost in total energy of taking an electron from one atom's O 1s, In 3d, Ga 2p or Zn 2p shell and out of the cell, while the valence electrons relax, without spin, and the atoms and the other core electrons are held. That cost less the 1s level's depth is set against its mean over eight O, or two atoms of that metal, drawn at random from the perfect cell, and the difference is added to the initial-state shift. A defect's cell is aligned with the perfect one on the levels of the half of the atoms that lie furthest from the defect. The atoms described are any hydroxyl's O, the nearest metal to any H on metal and, where electrons are trapped, the nearby metal or pair of metals whose spheres gain most s electrons in r²SCAN. Beside an H, those must also match the metals that hold the electrons in our DFT code. If that leaves no O or no metal, the most changed one is added, which is that within 4 Å whose 1s level the defect moves most, up or down. In, Ga and Zn count as bonded to O within 2.65, 2.35 and 2.5 Å, and to H within 2.45, 2.2 and 2.25, and H to O within 1.3.", "film's_making": "The film is modelled by 8 cubic, periodic and stoichiometric cells of 174 atoms, with no surface and no hydrogen of their own. A learned potential cooled each from a melt, at 10 K/ps from 1,900 to 700 K, at no pressure. r²SCAN relaxed the cells to zero pressure, though a cube keeps a shear stress of about 1 GPa, and aged them: it put a vacancy (neutral, and +2) or a proton at each O, or a hydride beside each metal atom, relaxed, undid that and relaxed again, and kept any form that was over 0.04 eV lower with no O–O or metal–metal bond. A wider search can still find lower ones. A sputtered or ALD film isn't made so, and its structure may differ.", "known_errors": "An initial-state shift can have the wrong sign beside a defect: in our first 450 or so defects, r²SCAN's hole added 0.4 to 1.0 eV at a hydroxyl, and took 0.3 to 1.0 eV from a metal with trapped electrons, 0.2 ± 0.1 from a hydride's metal and 0.1 ± 0.2 from an O beside a vacancy. Beside a charged defect that was alone, with no free carriers, the shifts would be roughly 0.2 eV higher for each positive charge and lower for each negative one, which can be 100% of them, and that isn't added. The few drawn atoms leave the zero of the shifts with a hole unsure by about 0.04 eV, or 8% of a shift of 0.5 eV. In five defects' cells, a cutoff of 600 eV or four k-points moved r²SCAN's shifts by at most 0.01 eV, or 2% of their mean size. Between gases, such shifts were within about 5% of those of PySCF with all electrons, though each metal had only two or three gases. No larger cell was tried, and no second code has repeated a film.", "lab_check": "Against hydroxyls' measured O 1s shifts in eight crystalline hydroxides and oxyhydroxides, r²SCAN's were 14% (0.16 eV) off on average, mostly too small, which passes our bar of 25%. LAK's and HSE06's were 12% off. In amorphous InGaZnO₄, ZnGa₂O₄ and ZnAl₂O₄, seven separations of O 1s from a metal's line, less the same in that metal's own oxide, were 92% (0.23 eV) off in r²SCAN, which misses that bar, though the sources themselves scatter by 0.1 to 0.3 eV. The shifts of metal–metal bonds in GaSe and InSe had the right sign and were 33% too small, but are too few for a test. No shift at a vacancy or a hydride was checked.", "series": "XPS shifts: oxygen vacancies in amorphous In–Ga–Zn oxide (In:Ga:Zn = 2:3:1)", "cell": {"name": "cell 2, site 158", "atoms_with_no_defect": "In24 Ga36 Zn12 O102", "side_Å": 12.98, "film's_density_g/cm³": 5.81}, "charge": "+2", "metals_about_the_vacant_site_in_the_perfect_film": "InGa2", "atoms_within_4_Å_of_the_defect_or_described_below,_by_their_numbers_in_this_cell,_xyz_in_Å": "the vacant site: 0.00 0.00 0.00; O 78: -1.80 0.34 -1.07; In 1: -0.03 0.75 -2.04; Ga 25: 1.41 -1.65 -0.54; O 154: 1.14 1.89 -0.50; Ga 35: 0.45 1.81 1.28; O 140: 0.53 0.31 2.34; O 100: 0.83 -2.32 1.13; O 146: -0.11 -2.39 -1.44; O 160: 1.53 -0.72 -2.23; O 156: 2.78 -0.47 0.30; O 131: -1.19 2.48 1.54; In 8: 2.22 -0.87 2.42; Zn 64: 3.14 1.36 -0.35; In 23: -3.45 -1.08 -0.64; Ga 43: -2.89 1.86 -1.35; In 19: -0.79 -2.78 2.37; O 127: -0.64 -0.50 -3.73; O 171: 1.85 2.59 2.24; Ga 30: 0.26 -2.14 -3.25; O 126: -1.98 -1.32 3.15; O 72: 0.63 2.36 -3.12", "atoms": [{"line": "O 1s of atom 154", "is": "the most changed O within 4 Å", "neighbours_(and_how_many_O_each_metal_has)": "Ga at 1.91 Å (4 O), Zn at 2.08 Å (4 O), In at 2.25 Å (5 O), In at 2.31 Å (5 O)", "from_the_defect_Å": 2.26, "in_the_perfect_film": "Ga at 1.96 Å (5 O), Zn at 1.98 Å (4 O), In at 2.07 Å (5 O), In at 2.48 Å (6 O)", "moved_from_there_Å": 0.34, "initial-state_shift_in_r²SCAN_eV": 0.73, "of_which_the_change_from_the_perfect_film_eV": 1.07, "shift_with_the_hole_eV": {"r²SCAN": 0.51, "LAK": 0.51, "HSE06": 0.53}}, {"line": "Ga 2p of atom 25", "is": "the most changed metal within 4 Å", "neighbours": "O at 1.87, 1.89, 1.91, 1.93 and 2.00 Å; nearest metal Ga at 2.84 Å", "from_the_defect_Å": 2.24, "in_the_perfect_film": "O at 1.90, 1.92, 1.96, 2.00, 2.01 and 2.12 Å; nearest metal Ga at 2.94 Å", "moved_from_there_Å": 0.35, "initial-state_shift_in_r²SCAN_eV": 0.47, "of_which_the_change_from_the_perfect_film_eV": 0.71, "shift_with_the_hole_eV": {"r²SCAN": 0.49, "LAK": 0.49, "HSE06": 0.49}}], "other_atoms_within_4_Å": {"columns": "the atom (and its neighbours), its distance from the defect in Å, its initial-state shift in r²SCAN, and the change in that from the perfect film, in eV", "rows": ["O 78 (In2Ga) 2.12 0.31 0.48", "In 1 (5 O, was 6 O) 2.18 0.40 0.47", "Ga 35 (4 O, was 5 O) 2.26 -0.18 0.33", "O 140 (In2Ga, was In2Ga2) 2.42 -0.35 -0.25", "O 100 (In2Ga2) 2.71 0.20 0.18", "O 146 (Ga3) 2.79 0.32 0.47", "O 160 (In2Ga2) 2.80 0.78 0.58", "O 156 (InGaZn2) 2.84 0.49 0.34", "O 131 (Ga2Zn) 3.15 -0.54 0.02", "In 8 (6 O) 3.40 0.04 -0.12", "Zn 64 (4 O) 3.44 0.28 0.43", "In 23 (5 O) 3.67 0.63 0.18", "Ga 43 (4 O) 3.69 0.19 0.21", "In 19 (5 O) 3.74 0.05 -0.02", "O 127 (InGa2, was InGa2Zn) 3.82 0.38 0.19", "O 171 (Ga3) 3.90 -0.04 0.80", "Ga 30 (5 O) 3.90 0.62 0.25", "O 126 (In3) 3.95 -0.27 -0.12", "O 72 (In2Ga) 3.96 0.20 0.34"]}, "initial-state_shifts_in_r²SCAN_of_the_cell's_101_O": {"mean_change_from_the_perfect_film_of_the_12_within_4_Å_eV": 0.34, "greatest_eV": {"here": 0.96, "at_the_same_sites_in_the_perfect_film": 1.0}, "number_over_+0.8_eV": {"here": 1, "at_the_same_sites_in_the_perfect_film": 1}}, "rough_addition_to_the_shifts_beside_the_defect_if_it_were_alone,_with_no_background_or_free_carriers,_as_a_point_charge_in_the_film's_calculated_static_permittivity_eV": 0.4, "mean_seconds_for_one_hole_on_16_vCPUs,_with_the_last_two_starting_from_r²SCAN's_orbitals": {"the start in PBEsol": 353, "r²SCAN": 558, "LAK": 669, "HSE06": 4006}, "run_times": ["r²SCAN ground state, with core levels and field gradients, in VASP, 2 runs (173 to 174 atoms): 697 to 832 s each on 16 vCPUs (AMD EPYC).", "single points with a core hole in r²SCAN, then LAK, then HSE06, in VASP, 2 runs (173 atoms): 5,496 to 5,681 s each on 16 vCPUs (AMD EPYC).", "LAK ground state, with core levels and field gradients, in VASP (173 atoms): 1,083 s on 16 vCPUs (AMD EPYC).", "HSE06 ground state, with core levels and field gradients, in VASP (173 atoms): 3,892 s on 16 vCPUs (Intel Xeon)."]}